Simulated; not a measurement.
{"material": "amorphous Ba₀.₇Si₀.₃O₁.₃ on GaN", "family": "amorphous insulators on GaN and silicon carbide", "design": {"channel": "GaN", "host": "Ba", "guest": "Si", "share": 0.3, "nitrogen": 0}, "what": "one cell of amorphous Ba₀.₇Si₀.₃O₁.₃", "formula": "Ba30O56Si13", "method": "Quenched from the melt with the learned potential PET-MAD, which also gave the vibrations, and relaxed with its cell in r²SCAN (our DFT code). The gap with vibrations is from one snapshot, so its difference from the gap at rest is noisy. A gap is at Γ. It passes over one filled level for every 20 anions, and up to as many empty ones that are spread over fewer than ten atoms. Our DFT code is version 0.2.0, and VASP is version 6.6.1, in our patched build r10. PET-MAD gives forces in two ways, as the gradient of its energy and by a quicker direct prediction, which needn't agree with it. This cell was quenched with the gradient, and the glasses in the method's own check against measurements with the direct forces. The optical permittivity is from r²SCAN in VASP.", "check_against_measurements": {"summary": "Barriers for holes were compared with 18 photoemission values from three groups, mostly of simple oxides on GaN. A change of insulator within one group's values was 0.63 eV off, against 1.03 eV for predicting no change, but among the metal oxides alone it was hardly better than predicting no change. Barriers for electrons failed the same check (1.6 eV off, no better than no change), and oxynitrides, the interface's own dipole and the other properties are unchecked.", "properties": {"barrier for holes": {"bar": "missed, with an error in a change of 0.63 eV, where 0.5 was allowed and predicting no change gives 1.03", "least_change_taken_as_resolved": "0.65 eV"}}, "failed": {"barrier for electrons": "an error in a change of 1.63 eV, against a bar of 0.50 and 1.60 for predicting no change"}}, "known_limit": "Against 12 measured cases on GaN and SiC, ten of this method's conduction edges were within about 0.8 eV, as often high as low. MgO's was about 3 eV too low, and that of an oxide of Al and Ti 1.5 eV too high. So a change in the barrier for electrons between insulators was no better than predicting none.", "caveats": ["By our own rule, a cell is partly crystallised if its cations' strongest Bragg peak is over half a perfect crystal's. Glassy ones have 0.15 to 0.4 of it, and some lie between.", "The hybrid's gaps of these glasses can miss those of real films by about 2 eV either way. Silica's is 9.9 eV against a measured 8.9 (Afanas'ev and Stesmans, 2000), and MgO's barriers on GaN are 2.3 eV for holes and 0.1 for electrons, against a measured 1.2 and 2.8 (Supardan and colleagues, 2019)."], "quench_ps": 13.8, "partly_crystallised": false, "density_g_cm3": 4.64, "optical_permittivity_zz": 3.026, "gap_ev": {"r2scan": 3.662, "hse06": 4.591, "dielectric_dependent_pbe0": 6.02, "dielectric_dependent_pbe0_with_vibrations": 5.701}, "cations": {"Ba": {"anions_around": 5.967, "median_bond_angstrom": 2.736}, "Si": {"anions_around": 4.0, "median_bond_angstrom": 1.636}}, "largest_force_left_ev_angstrom": 0.053, "structure_from_learned_potential": {"lattice_angstrom": [[12.595, 0.0, 0.0], [0.0, 12.595, 0.0], [0.0, 0.0, 12.595]], "sites_fractional": [["O", 0.8097, 0.4425, 0.4337], ["Ba", 0.2421, 0.3364, 0.9945], ["Ba", 0.4875, 0.1843, 0.362], ["Ba", 0.7353, 0.0659, 0.8723], ["O", 0.524, 0.9732, 0.9176], ["O", 0.2017, 0.933, 0.9062], ["Si", 0.0667, 0.2918, 0.5062], ["Ba", 0.1873, 0.3029, 0.2707], ["Ba", 0.3528, 0.8238, 0.3926], ["Si", 0.4384, 0.4767, 0.6437], ["O", 0.0061, 0.7709, 0.6218], ["O", 0.31, 0.654, 0.2492], ["Ba", 0.8593, 0.6064, 0.5122], ["Ba", 0.6211, 0.4449, 0.4125], ["O", 0.6632, 0.1921, 0.242], ["O", 0.6158, 0.2594, 0.5095], ["O", 0.9918, 0.3053, 0.6107], ["O", 0.0802, 0.6842, 0.8024], ["Ba", 0.2595, 0.5391, 0.4415], ["O", 0.541, 0.3634, 0.2316], ["Ba", 0.0005, 0.029, 0.3642], ["Ba", 0.7323, 0.7314, 0.9815], ["O", 0.1005, 0.4101, 0.4612], ["O", 0.311, 0.4579, 0.6424], ["O", 0.4456, 0.1627, 0.5828], ["Si", 0.8819, 0.9156, 0.1132], ["O", 0.1183, 0.3847, 0.8491], ["Si", 0.0801, 0.7714, 0.508], ["O", 0.1194, 0.0269, 0.7394], ["Ba", 0.8746, 0.2213, 0.088], ["O", 0.064, 0.2904, 0.1237], ["O", 0.1168, 0.893, 0.4852], ["Ba", 0.9415, 0.4121, 0.2997], ["O", 0.8643, 0.5509, 0.1286], ["Si", 0.9728, 0.6972, 0.7329], ["O", 0.6671, 0.5305, 0.0375], ["O", 0.4942, 0.3555, 0.6511], ["Ba", 0.0173, 0.5091, 0.9675], ["O", 0.9288, 0.1131, 0.9387], ["Si", 0.5458, 0.2393, 0.6155], ["O", 0.8105, 0.9218, 0.005], ["Si", 0.2143, 0.0358, 0.828], ["Ba", 0.2457, 0.0442, 0.5508], ["O", 0.5252, 0.7745, 0.0115], ["Si", 0.6197, 0.7382, 0.3903], ["O", 0.3506, 0.025, 0.3554], ["Ba", 0.3005, 0.8052, 0.0356], ["O", 0.6244, 0.819, 0.8234], ["O", 0.825, 0.8301, 0.1926], ["Ba", 0.9946, 0.7036, 0.2095], ["O", 0.6144, 0.2618, 0.0485], ["O", 0.5677, 0.8476, 0.3616], ["Ba", 0.2476, 0.8005, 0.7209], ["O", 0.8782, 0.765, 0.7865], ["O", 0.6854, 0.7285, 0.4971], ["O", 0.3219, 0.0415, 0.7568], ["O", 0.7418, 0.3811, 0.1715], ["O", 0.8339, 0.4064, 0.9812], ["O", 0.175, 0.2268, 0.5351], ["Ba", 0.5837, 0.3802, 0.8694], ["O", 0.2035, 0.145, 0.898], ["O", 0.4715, 0.5386, 0.535], ["O", 0.4145, 0.8087, 0.8347], ["O", 0.1673, 0.6428, 0.088], ["O", 0.8933, 0.0289, 0.1784], ["Ba", 0.712, 0.9908, 0.2863], ["Ba", 0.4999, 0.9919, 0.7003], ["Ba", 0.309, 0.2632, 0.7303], ["Si", 0.2932, 0.0606, 0.2439], ["O", 0.3492, 0.1726, 0.204], ["Ba", 0.4464, 0.1314, 0.016], ["Si", 0.2265, 0.5757, 0.1826], ["O", 0.6125, 0.1934, 0.7153], ["Ba", 0.1087, 0.4815, 0.6797], ["O", 0.9325, 0.5826, 0.6926], ["Ba", 0.4941, 0.5592, 0.1518], ["O", 0.1691, 0.0903, 0.2664], ["Ba", 0.0136, 0.2044, 0.7883], ["Si", 0.7751, 0.4712, 0.0758], ["O", 0.8156, 0.0236, 0.4469], ["Ba", 0.5324, 0.7113, 0.6693], ["O", 0.0024, 0.8754, 0.083], ["O", 0.8392, 0.0522, 0.7091], ["O", 0.1844, 0.6987, 0.5324], ["O", 0.5978, 0.6379, 0.3205], ["O", 0.4851, 0.5351, 0.7477], ["O", 0.2979, 0.4764, 0.138], ["Ba", 0.9828, 0.9176, 0.8687], ["O", 0.3014, 0.9723, 0.1503], ["O", 0.4132, 0.2921, 0.8994], ["O", 0.3971, 0.8519, 0.5848], ["Ba", 0.8261, 0.8977, 0.602], ["Ba", 0.813, 0.2016, 0.5505], ["Ba", 0.1043, 0.064, 0.0698], ["O", 0.0024, 0.7252, 0.4163], ["Si", 0.6348, 0.297, 0.1707], ["O", 0.1346, 0.5293, 0.263], ["O", 0.9996, 0.2333, 0.4097], ["Si", 0.5213, 0.8436, 0.9017]]}, "structure_after_r2scan": {"lattice_angstrom": [[12.551, -0.421, 0.712], [-0.421, 12.517, -0.036], [0.712, -0.036, 12.313]], "sites_fractional": [["O", 0.849, 0.5002, 0.3752], ["Ba", 0.2389, 0.351, 0.0284], ["Ba", 0.4751, 0.2374, 0.3485], ["Ba", 0.7237, 0.0624, 0.934], ["O", 0.5403, 0.9411, 0.9008], ["O", 0.2133, 0.9533, 0.9424], ["Si", 0.0724, 0.2806, 0.5562], ["Ba", 0.1917, 0.2513, 0.3105], ["Ba", 0.3446, 0.8395, 0.3742], ["Si", 0.489, 0.4658, 0.5576], ["O", 0.0128, 0.7929, 0.6644], ["O", 0.2965, 0.6637, 0.2502], ["Ba", 0.8051, 0.5893, 0.5467], ["Ba", 0.661, 0.4913, 0.323], ["O", 0.6394, 0.1995, 0.2112], ["O", 0.6356, 0.2355, 0.483], ["O", 0.9701, 0.3195, 0.6363], ["O", 0.0699, 0.6796, 0.8241], ["Ba", 0.2829, 0.5362, 0.4314], ["O", 0.5253, 0.3651, 0.1697], ["Ba", 0.9833, 0.9788, 0.388], ["Ba", 0.728, 0.7195, 0.0014], ["O", 0.127, 0.3862, 0.4828], ["O", 0.3853, 0.5244, 0.6152], ["O", 0.4416, 0.1697, 0.575], ["Si", 0.8364, 0.9203, 0.1631], ["O", 0.146, 0.4113, 0.8636], ["Si", 0.0679, 0.7719, 0.5332], ["O", 0.154, 0.0101, 0.7559], ["Ba", 0.8699, 0.2265, 0.1381], ["O", 0.0651, 0.2628, 0.1758], ["O", 0.1331, 0.8848, 0.4969], ["Ba", 0.0102, 0.4223, 0.3194], ["O", 0.8451, 0.5701, 0.0941], ["Si", 0.9658, 0.6999, 0.7608], ["O", 0.689, 0.5043, 0.9754], ["O", 0.5142, 0.3603, 0.6312], ["Ba", 0.0484, 0.5504, 0.988], ["O", 0.9264, 0.1185, 0.9795], ["Si", 0.553, 0.2375, 0.5935], ["O", 0.8005, 0.9149, 0.0415], ["Si", 0.2248, 0.0515, 0.8531], ["Ba", 0.2425, 0.0604, 0.5568], ["O", 0.528, 0.7315, 0.9578], ["Si", 0.6492, 0.7548, 0.3069], ["O", 0.3569, 0.057, 0.355], ["Ba", 0.3211, 0.8024, 0.0293], ["O", 0.6173, 0.8029, 0.7501], ["O", 0.7447, 0.8379, 0.2372], ["Ba", 0.9134, 0.6888, 0.2668], ["O", 0.6277, 0.2441, 0.003], ["O", 0.5593, 0.8262, 0.3715], ["Ba", 0.2323, 0.8133, 0.7248], ["O", 0.8722, 0.7593, 0.833], ["O", 0.7148, 0.6932, 0.3908], ["O", 0.3478, 0.0821, 0.8013], ["O", 0.7335, 0.3804, 0.1332], ["O", 0.8821, 0.4007, 0.9662], ["O", 0.1624, 0.2451, 0.6312], ["Ba", 0.6022, 0.3714, 0.8404], ["O", 0.1838, 0.1607, 0.9146], ["O", 0.4628, 0.428, 0.4359], ["O", 0.4101, 0.7995, 0.8098], ["O", 0.2655, 0.5779, 0.0574], ["O", 0.8354, 0.0352, 0.2258], ["Ba", 0.6634, 0.0274, 0.3605], ["Ba", 0.498, 0.9991, 0.6914], ["Ba", 0.3181, 0.298, 0.7465], ["Si", 0.3001, 0.0452, 0.2417], ["O", 0.3273, 0.1574, 0.1719], ["Ba", 0.4351, 0.1276, 0.9877], ["Si", 0.222, 0.5764, 0.1877], ["O", 0.6078, 0.1979, 0.6989], ["Ba", 0.1046, 0.5001, 0.6839], ["O", 0.9276, 0.592, 0.701], ["Ba", 0.4813, 0.5545, 0.095], ["O", 0.1699, 0.0393, 0.2785], ["Ba", 0.0102, 0.2529, 0.838], ["Si", 0.7898, 0.4665, 0.0347], ["O", 0.7915, 0.0031, 0.4957], ["Ba", 0.5073, 0.7255, 0.5966], ["O", 0.9548, 0.8773, 0.1693], ["O", 0.8351, 0.034, 0.7541], ["O", 0.1506, 0.6771, 0.5386], ["O", 0.6046, 0.6684, 0.2195], ["O", 0.5977, 0.5427, 0.5515], ["O", 0.2388, 0.4572, 0.2386], ["Ba", 0.9702, 0.9464, 0.8699], ["O", 0.3395, 0.9422, 0.1732], ["O", 0.4175, 0.324, 0.9163], ["O", 0.3771, 0.8791, 0.5758], ["Ba", 0.8039, 0.8707, 0.6477], ["Ba", 0.8124, 0.174, 0.5999], ["Ba", 0.0876, 0.0592, 0.0951], ["O", 0.9641, 0.7519, 0.4659], ["Si", 0.6245, 0.2944, 0.1254], ["O", 0.0929, 0.5919, 0.2028], ["O", 0.039, 0.1848, 0.4726], ["Si", 0.5275, 0.8162, 0.8572]]}, "run_times": ["r²SCAN and HSE06 on the channel's crystal in our DFT code (4 atoms): 11 s on 16 vCPUs (Intel Xeon).", "melt and quench of the insulator on the channel with PET-MAD, 10 runs (278 atoms): 773 to 8,882 s each on 16 vCPUs (AMD EPYC, Intel Xeon).", "r²SCAN relaxation of the stack in our DFT code, 10 runs (368 atoms): 432 to 838 s each on 16 vCPUs (AMD EPYC).", "melt, quench and vibrations of the glass with PET-MAD, on its energy's gradient, 6 runs (99 atoms): 2,307 to 2,384 s each on 4 vCPUs (AMD EPYC).", "r²SCAN relaxation of the glass in our DFT code, 6 runs (99 atoms): 312 to 869 s each on 16 vCPUs (AMD EPYC, Intel Xeon).", "levels of the glass in our DFT code, once with HSE06 and twice with dielectric-dependent PBE0, 6 runs (99 atoms): 325 to 898 s each on 16 vCPUs (AMD EPYC, Intel Xeon)."]}